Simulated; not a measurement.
{"formula": "K2BaPuF8", "space_group": "I-4m2", "property": "orbital make-up of the electronic states", "method": {"name": "r²SCAN+U (U = 1 eV on Pu), with Löwdin's projections of the states", "program": "dft", "known_error": "We haven't tested it with a U on an f shell, and without a U another choice of orbitals often changes a share by 10 to 60% of itself, and typically moves a centre by 0.1 eV, or by 0.3 for an early metal's d and 0.7 for a metal's p."}, "notes": ["The DFT code projects the states on free atoms' orbitals, made orthogonal by Löwdin's method, and our own script averages over energy, so counts and shares are approximate.", "A shell's centre is the mean energy of the middle 80% of its filled states, over all its element's atoms, and its marks are the means around their 10% and 90% points. Its count includes its share of the bonds, so a formally empty shell has one too.", "What a shell has below the lowest energy that is counted, as in the 2s bands of N, O and F, is left out, so its count can be short.", "Energies are from the valence-band top, and states are counted down to −12 eV, or −17 for K 3p and Ba 5p. A shell may have gaps between its marks, so its centre is a mean and needn't be a level. Weight in a distant band can pull a mark far out, and the centre too.", "The U lowers the filled states of the shell that it acts on and raises the empty ones, so these figures depend on its size.", "In reality the 5f states of Pu are much changed by spin–orbit coupling and by correlation, which are left out, so their figures are only a rough guide.", "The shares of the highest filled and the lowest empty state are means over any states that are degenerate with them. Those within 0.3 eV can differ, since a flatter band nearby can outweigh that state.", "The rest of the states lies in shells that aren't named, such as most elements' outer s, or in no orbital, as between the atoms. Most metals' empty p shells aren't projected on, so their neighbours' counts and shares take in part of that weight.", "The empty d shell of Ba is projected on for the shares, and not for the counts.", "The d shells of Ba and Pu are wide enough to take in part of the neighbours' states, so their weight in the filled states can be too high.", "These states are calculated without spin–orbit coupling, which would split Ba 5p.", "The remaining notes are on the crystal's structure and ground state.", "With spin–orbit coupling a gap in r²SCAN+U is usually too narrow, so it needn't be nearer the real one than the gap without.", "r²SCAN+U can choose the wrong magnetic order, or give one to a crystal that really has none."], "caution": "The crystal's structure or ground state is in some doubt; see the notes after the results.", "structure": {"cell": {"a": 5.984, "c": 11.716}, "sites": [["K", "2a", 0, 0, 0], ["K", "2c", 0, 0.5, 0.25], ["Ba", "2b", 0, 0, 0.5], ["Pu", "2d", 0, 0.5, 0.75], ["F", "16j", 0.2175, 0.2784, 0.6371]], "relaxed_in": "r²SCAN+U (U = 1 eV on Pu)", "starting_structure": "a calculated one from the Alexandria database"}, "values": {"filled_shells": {"K 3p": {"electrons_per_atom": 6.0, "centre_eV": -10.27, "lower_mark_eV": -10.4, "upper_mark_eV": -10.1}, "Ba 5p": {"electrons_per_atom": 5.9, "centre_eV": -9.49, "lower_mark_eV": -9.5, "upper_mark_eV": -7.9}, "Pu 6d": {"electrons_per_atom": 1.1, "centre_eV": -3.31, "lower_mark_eV": -4.0, "upper_mark_eV": -3.0}, "Pu 5f": {"electrons_per_atom": 4.6, "centre_eV": -1.05, "lower_mark_eV": -2.9, "upper_mark_eV": -0.1}, "F 2p": {"electrons_per_atom": 5.6, "centre_eV": -2.31, "lower_mark_eV": -3.4, "upper_mark_eV": -1.4}}, "shares_within_0.3_eV_of_the_valence_band_top_percent": {"Pu 5f": 67, "F 2p": 30, "the rest": 3}, "shares_within_0.3_eV_of_the_conduction_band_bottom_percent": {"Pu 5f": 92, "F 2p": 6, "the rest": 2}, "shares_of_the_highest_filled_state_percent": {"Pu 5f": 65, "F 2p": 32, "the rest": 3}, "shares_of_the_lowest_empty_state_percent": {"Pu 5f": 92, "F 2p": 6, "the rest": 2}, "other_spins_edge_below_the_valence_band_top_eV": 1.25, "other_spins_edge_above_the_conduction_band_bottom_eV": 1.0, "top_and_bottom_have_opposite_spins": false}, "ground_state": {"method": "r²SCAN+U", "program": "dft", "energy_above_hull_meV_per_atom": 1, "magnetic_order": "ferromagnetic", "kind_of_order_is_decided_in_this_method": false}, "notes_on_the_results": {"notes": ["The highest energy at which K 3p holds most of the states is −10.11 eV, and the next band begins 0.55 eV above that. The highest energy at which Ba 5p holds most of the states is −9.41 eV, and the next band begins 5.75 eV above that.", "The remaining notes are on the crystal's structure and ground state.", "The ground state's moments on plutonium are the spins alone, without the orbital moments that spin–orbit coupling brings. The real moments on plutonium, and their order, may be quite different, or they may vanish.", "The magnetic order is undecided, since the lowest states are too close to rank with confidence.", "An order of the f orbitals shifts atoms by up to 0.03 Å, which is averaged out in the structure that is given.", "The electrons with a U may settle in several states, and this is the lowest that a search found in this cell."]}, "run_times": {"this_property": ["r²SCAN+U single point with density of states, 2 runs (12 atoms, 5×5×5 k-mesh, 1,210-point k-mesh for the density of states, spin-polarised): 2.9 to 3.9 min each on 16 vCPUs (Intel Xeon).", "Of these, the runs added for the analysis of the shells (methods run: r²SCAN+U) used 46 vCPU-minutes.", "Of these, the runs added for the analysis of the band edges (methods run: r²SCAN+U) used 62 vCPU-minutes.", "A calculation may also rest on runs that weren't added for it."]}}